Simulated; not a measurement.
{"formula": "Tb3Co2Ge3", "space_group": "Cmcm", "property": "magnetic ground state among collinear orders", "method": {"name": "r²SCAN", "program": "our DFT code", "known_error": "On metals of V to Ni other than oxides and halides in our tests, it told rightly whether a magnet has a net moment or is an antiferromagnet in 82 of 96, made strong magnets' net moments 14% too large on average, and gave moments to 13 of 22 that have no magnetic order. Its competing phases and elements may have used any of our builds. Put on one zero, their energies agreed within 0.13 meV per atom in nine of ten, but about one magnetic run in fifty ended in another state."}, "notes": ["The moments are spins alone, and a site's is that within a sphere whose radius is about 0.4 of its atom's shortest bond.", "A label such as Tb1 counts that element's sites, in the structure's order.", "Tb is calculated as trivalent, with its 4f electrons held in the core, so their moment and levels are left out. Its PAW file is pslibrary's, regenerated with an added f projector that was set by agreement with VASP.", "r²SCAN puts the magnetic metals Cr, Fe and Co too low in energy beside many of their compounds, so one that has been made can seem unstable, most of all where that element is among its competing phases.", "Plain r²SCAN's moments in the antiferromagnetic metals that we tested were about right where the measured ones are large, but 1 to 2 μB too high where those are about 2 μB or less. Plain r²SCAN also gives moments, small or large, to many metals that have no magnetic order."], "caution": "Some of these results are doubtful; see the notes after them.", "values": {"magnetic_order_without_4f_moments": "antiferromagnetic", "kind_of_order_is_decided_in_this_method": true, "net_moment_without_4f_moments_μB_per_formula_unit": 0.0, "site_moments_without_4f_moments_μB": {"Tb1": [0.07, -0.07], "Co": [1.33, -1.33]}, "list_of_orders": [{"order": "the ground state's order (spins opposed in none of the Co–Co pairs at 3.30 Å, none at 4.58 Å, all at 5.02 Å and all at 6.52 Å)", "energy_meV_per_magnetic_atom": -6.9}, {"order": "parallel spins", "energy_meV_per_magnetic_atom": 0}, {"order": "spins opposed in none of the Co–Co pairs at 3.30 Å, all at 4.58 Å, all at 5.02 Å and all at 6.52 Å", "energy_meV_per_magnetic_atom": 26}, {"order": "spins opposed in half of the Co–Co pairs at 3.30 Å, none at 4.58 Å, all at 5.02 Å and none at 6.52 Å", "energy_meV_per_magnetic_atom": 35}, {"order": "spins opposed in all of the Co–Co pairs at 3.30 Å, none at 4.58 Å, all at 5.02 Å and all at 6.52 Å", "energy_meV_per_magnetic_atom": 44}]}, "structure": {"cell": {"a": 4.197, "b": 10.476, "c": 13.961}, "sites": [["Tb", "4c", 0, 0.1363, 0.25], ["Tb", "8f", 0, 0.4153, 0.1096], ["Co", "8f", 0, 0.29, 0.5866], ["Ge", "4c", 0, 0.8327, 0.25], ["Ge", "8f", 0, 0.1218, 0.0411]], "relaxed_in": "r²SCAN", "starting_structure": "a calculated one from the Materials Project"}, "ground_state": {"method": "r²SCAN", "program": "our DFT code", "energy_above_hull_meV_per_atom": 13}, "notes_on_the_results": {"notes": ["By their coarse meshes of k-points, the list's energies can be several meV off.", "Spins are parallel out to 4.56 Å, and opposed in all of the Co–Co pairs at 5.02 Å and in all at 5.64 Å.", "This is the lowest state found from 15 collinear starts. The list's distances and energies, per Co, are from rougher runs with fewer k-points, on the structure relaxed from parallel spins. With the two compared states relaxed and with the full k-points, this state lies 7.2 meV per Co below parallel spins. The list leaves out further states, from +36 up."]}}